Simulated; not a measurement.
{"formula": "Ba2Zn2SbAsF2", "space_group": "P4mm", "property": "Pockels effect", "method": {"name": "r²SCAN perturbation theory for χ⁽²⁾, the Raman tensors, the Born charges and the vibrations at Γ, in a clamped cell at 0 K and at low optical frequency", "program": "The DFT code, with our own scripts for combining those by Veithen, Gonze and Ghosez's formula", "known_error": "The error of these figures isn't known, since our tests against measurement counted no such run."}, "notes": ["The remaining notes are on the crystal's structure and ground state.", "With spin–orbit coupling a gap in r²SCAN is usually too narrow, so it needn't be nearer the real one than the gap without."], "caution": "Some of these results are doubtful; see the notes after them.", "values": {"largest_r_pm_per_V": null, "largest_n3r_pm_per_V": null, "largest_n3r_over_the_permittivity_along_the_field_pm_per_V": null}, "structure": {"cell": {"a": 4.335, "c": 9.716}, "sites": [["Ba", "1a", 0, 0, 0], ["Ba", "1b", 0.5, 0.5, 0.3121], ["Zn", "2c", 0.5, 0, 0.6757], ["Sb", "1a", 0, 0, 0.507], ["As", "1b", 0.5, 0.5, 0.8268], ["F", "2c", 0.5, 0, 0.1579]], "relaxed_in": "r²SCAN", "starting_structure": "a calculated one from the Open Quantum Materials Database"}, "ground_state": {"method": "r²SCAN", "program": "dft", "energy_above_hull_meV_per_atom": 10, "magnetic_order": "none"}, "notes_on_the_results": {"notes": ["This run failed a check, so its figures are only in these notes, as calculated, and aren't given as values. In r²SCAN the gap is only 0.13 eV, under our limit of 0.3 eV, below which a response of third order may be far off. In r²SCAN the least direct gap is only 0.13 eV, under our limit of 0.7 eV, below which a response of third order depends strongly on the gap, and may not be converged. In r²SCAN the least direct gap is only 0.13 eV, under our limit of 0.3 eV, below which the response to a field may not be converged.", "The electrons' response keeps r²SCAN's own gap, which is about 0.1 eV on its k-mesh, though a mesh can miss the band edges. The cell is clamped, as above its acoustic resonances, so the part that a piezoelectric strain adds is left out.", "r in pm/V, with its electrons' and its ions' parts in brackets, and x, y and z along a, b and c: r₅₁ = −10.8 (−9.81, −0.98), r₁₃ = −6.20 (−4.62, −1.59), r₃₃ = −2.26 (−2.47, +0.22), and symmetry gives the rest.", "The largest coefficient for any polarisation of the light and direction of the field is 11.6 pm/V, for light polarised at θ = 47° from z, at any φ, and a field at θ = 68° and at the light's φ. The clamped permittivity along that field is 19.8.", "Of that coefficient, taken as positive, the electrons give +10.4 pm/V and the ions +1.18. The ions' largest parts come from the vibrations at 195 cm⁻¹ (+1.79 pm/V, with its kinetic energy 55% on Zn, 21% on As and 16% on F), 261 cm⁻¹ (−1.03 pm/V, with 76% on F) and 74 cm⁻¹ (−0.53 pm/V, with 51% on Ba, 22% on Sb, 14% on Zn and 13% on As).", "The electrons' refractive index n at low frequency is 3.240 for light polarised across c and 2.222 along it. A field E changes the refractive index n by −n³rE/2.", "The product n³r reaches 257 pm/V, for light polarised at θ = 66° from z, at any φ, and a field at θ = 55° and at the light's φ. There n is 2.978 and r is 9.72 pm/V, of which the electrons give +8.39 pm/V and the ions +1.33. The ions' largest parts come from the vibrations at 195 cm⁻¹ (+4.15 pm/V, with its kinetic energy 55% on Zn, 21% on As and 16% on F) and 261 cm⁻¹ (−2.38 pm/V, with 76% on F).", "The ratio of n³r to the clamped permittivity along the field reaches 15.0 pm/V, for light polarised at θ = 75° from z, at any φ, and a field at θ = 26° and at the light's φ. There n is 3.118, the clamped permittivity is 15.7, and r is 7.75 pm/V, of which the electrons give +6.21 pm/V and the ions +1.53. The ions' largest parts come from the vibrations at 195 cm⁻¹ (+7.24 pm/V, with its kinetic energy 55% on Zn, 21% on As and 16% on F) and 261 cm⁻¹ (−4.15 pm/V, with 76% on F).", "Spin–orbit coupling, which this response leaves out, closes the crystal's calculated gap, and if it closes the real one these values don't hold.", "The remaining notes are on the crystal's structure and ground state.", "In r²SCAN, a gap as narrow as this crystal's is often half the real one, or less."]}, "run_times": {"this_property": ["r²SCAN DFPT Raman tensors and χ⁽²⁾ with their ground state (8 atoms, 108 k-points, 5,445-point k-mesh for the density and further k-points of its own for the field's response): 11 min on 16 vCPUs (Intel Xeon).", "r²SCAN DFPT Γ-point phonons, permittivity and Born charges with their ground state (8 atoms, 196 k-points, 2,500-point k-mesh for the density and further k-points of its own for the field's response): 3.1 min on 16 vCPUs (Intel Xeon).", "Together these used 3.7 vCPU-hours."]}}